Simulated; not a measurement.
{"formula": "CaAl2SiO6", "space_group": "Cc", "property": "point defect", "of": {"defect": "Mg on Al's site", "site": ["Al", "4a", 0.0081, 0.4107, 0.5208]}, "method": {"name": "HSE06 supercell at one k-point, with the atoms held where r²SCAN left them after a search in PBEsol, and corrected for its size", "program": "VASP 6.6.1, with our DFT code for the band gap and the permittivities, and pydefect 0.10.1 for the correction"}, "notes": ["Charges from +1 to −1 were calculated, in a supercell of 80 atoms whose images lie 9.6 Å apart. There, at one mean-value k-point, away from Γ, VASP relaxed eleven defect structures with PBEsol, and then, with r²SCAN, the best at each charge that the defect held. A relaxation stops, often at its first step in the second functional, once it is predicted to gain under 4 meV more in the first or 8 meV in the second, and that gain is counted. One that runs out of steps may have up to 50 meV left. The size correction (after Kumagai and Oba) uses a static permittivity of 8.5 to 9.5 by axis. Of two sites it is on the one that is lowest at a charge of −1, by 1.37 eV in PBEsol. Its other charges were started only there, and on another site its levels may differ.", "Only the nearest neighbours are listed, so longer bonds may be left out.", "The remaining notes are on the crystal's structure and ground state.", "The gap in r²SCAN is typically 20 to 30% too narrow, by our tests."], "caution": "Some of these results are doubtful; see the notes after them.", "values": {"host_band_gap_eV": 6.64, "stable_charges": [0, -1], "transition_levels": [{"charges": "0/-1", "above_valence_band_eV": 1.12, "below_conduction_band_eV": 5.53}]}, "structure": {"cell": {"a": 9.631, "b": 8.631, "c": 5.268, "beta": 105.91}, "sites": [["Ca", "4a", 0, 0.1866, 0], ["Al", "4a", 0.0081, 0.4107, 0.5208], ["Al", "4a", 0.2972, 0.402, 0.9695], ["Si", "4a", 0.2223, 0.0963, 0.5418], ["O", "4a", 0.1065, 0.4266, 0.8833], ["O", "4a", 0.1402, 0.2576, 0.4626], ["O", "4a", 0.1626, 0.0111, 0.7714], ["O", "4a", 0.3737, 0.4742, 0.7329], ["O", "4a", 0.3719, 0.2226, 0.0802], ["O", "4a", 0.3973, 0.0898, 0.634]], "relaxed_in": "r²SCAN", "starting_structure": "a calculated one from the Materials Project"}, "ground_state": {"method": "r²SCAN", "program": "our DFT code", "energy_above_hull_meV_per_atom": 56, "magnetic_order": "none"}, "notes_on_the_results": {"notes": ["VASP then ran HSE06 on two of the defect's structures and on the perfect cell, with the atoms held. Those are the states that were stable in r²SCAN or might become so, and the hybrid hasn't tested any other charge. The valence-band top is the perfect cell's highest level, moved by r²SCAN's step from its k-point to the true top, and the gap of 6.6 eV is HSE06's by our DFT code.", "As the Fermi level rises through the gap, the defect's charge goes from 0 to −1. (0/−1) lies 1.12 eV above the valence-band top and 5.53 eV below the conduction-band bottom. No positive state was found to be stable in the gap.", "Counting from the valence-band top, the study from r²SCAN's energies, in the same gap, has (0/−1) at 1.26 eV.", "At a charge of −1, it has 6 O at 2.01 to 2.15 Å, where Al had 6 O at 1.83 to 2.06 Å. At a charge of 0, with one unpaired electron and 73% of the atoms' spin on one O, it has 6 O at 2.00 to 2.12 Å, where Al had 6 O at 1.83 to 2.06 Å.", "At a charge of 0, HSE06 leaves a force of 0.8 eV/Å, net of any in the perfect cell, on an atom, so that state might gain up to some tenths of an eV by relaxing.", "HSE06 often makes so wide a gap too narrow, by a few tenths of an eV or, in the widest, by over 2 eV, so levels may lie further from one edge or both than is given, and one just inside the true gap may be missed.", "The remaining notes are on the crystal's structure and ground state.", "Another structure of this formula, one from the Materials Project in space group C2, lies 36 meV per atom below the crystal."], "on_the_method": {"known_error": "Only two deep acceptors' levels were checked, which were 0.06 and 0.13 eV deeper than measured."}}, "run_times": {"this_property": ["Our DFT code, r²SCAN single point (20 atoms, 45 k-points): 17 s on 4 vCPUs (Intel Xeon).", "Our DFT code, HSE06 single point with band energies (20 atoms, 30 k-points, bands at 1 k-point): 30 s on 16 vCPUs (AMD EPYC).", "Our DFT code, r²SCAN single point with band energies (20 atoms, 90 k-points, bands at 4 k-points): 17 s on 4 vCPUs (Intel Xeon).", "Our DFT code, r²SCAN DFPT Γ-point phonons, permittivity and Born charges with their ground state (20 atoms, 45 k-points, further k-points of its own for the field's response): 30 s on 16 vCPUs (AMD EPYC).", "pydefect, finite-size charge corrections, 11 runs: 2 to 3 s each on 4 vCPUs, summing to 23 s.", "Its runs, timed or not, include those on the perfect crystal, and the semilocal search for the defect's structures."]}}